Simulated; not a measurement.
{"series": "on hydroxylated hexagonal La₂O₃(0001), with 10.0 OH per nm²: ZrCp(NMe₂)₃ loses one NMe₂ after another, the first as it arrives from the gas", "what_changes": "the number of ligands already lost", "about": "These values are gathered from the members' own records, and the series may have further members that aren't given here. A pair of members is compared in the methods that have both. The methods disagree on it if two put it in opposite orders, each by more than any stated margin, and it's otherwise too close to tell if one is within that margin. Signs are counted likewise. A percentage is null where the mean size is within the margin. Agreement between methods doesn't show that they're right.", "quantities": [{"quantity": "the barrier from the lowest earlier minimum on the surface to the saddle, in eV", "methods_and_checks": ["Plane-wave PAW DFT on slabs in the DFT code, with no zero-point terms. A learned potential proposed the structures, r²SCAN+rVV10 converged them, and any other method is a single point on those. This sort of step missed our check against measurements. Against 4 measured apparent activation energies, of silanes with silica's OH and of water with Al–CH₃, with zero-point terms added, r²SCAN+rVV10 was off by 0.27 eV on average (31% of their mean size), and too low in 2. On the same structures the error was 0.26 eV (30%) in HSE06-D3(BJ), 0.28 eV (33%) in rev-vdW-DF2, 0.48 eV (56%) in RPBE. Of 5 differences over 0.3 eV between those cases, r²SCAN+rVV10 had the right sign in 3, and was off by 0.45 eV (55%) on average. One reference was measured in supercritical CO₂, and one is our slope through two measured rates. No barrier of a metal precursor, or on a nitride, was checked. As a rough test of energies, one molecule's ligand exchanges in r²SCAN+rVV10 released this share of a whole cycle's measured heat, which includes the film's condensation: 72% for Al₂O₃. RPBE has no dispersion term, so can put a state that dispersion binds, as it does a large adsorbed molecule, far too high. The methods' agreement is therefore also counted without it."], "members": [{"member": "0", "note": "Its own record lists a doubt. Its largest rise ends at a product far above its lowest.", "r²SCAN+rVV10": 0.27, "HSE06-D3(BJ)": 0.28, "rev-vdW-DF2": 0.28, "RPBE": 0.28, "ωB97M-V": 0.31}, {"member": "1", "note": "Its own record lists a doubt. Its step draws two distant sites together, and its energies may be far lower at a closer pair. Its largest rise ends at a product far above its lowest.", "r²SCAN+rVV10": 0.21, "HSE06-D3(BJ)": 0.27, "rev-vdW-DF2": 0.18, "RPBE": 0.46, "ωB97M-V": 0.32}], "agreement": {"margin": 0.03, "all methods but RPBE": {"on_each_member's_sign": {"agree": 2, "disagree": 0}, "on_each_pair's_order": {"agree": 0, "disagree": 0, "too_close_to_tell": 1}}, "all methods": {"on_each_member's_sign": {"agree": 2, "disagree": 0}, "on_each_pair's_order": {"agree": 0, "disagree": 1}}, "HSE06-D3(BJ) against r²SCAN+rVV10": {"on_each_member's_sign": {"agree": 2, "disagree": 0}, "on_each_pair's_order": {"agree": 0, "disagree": 0, "too_close_to_tell": 1}, "mean_difference": 0.035, "mean_absolute_difference_as_percent_of_the_mean_size": 14.6, "mean_absolute_difference_in_changes_between_members_as_percent_of_their_mean_size": 83.3}, "rev-vdW-DF2 against r²SCAN+rVV10": {"on_each_member's_sign": {"agree": 2, "disagree": 0}, "on_each_pair's_order": {"agree": 1, "disagree": 0}, "mean_difference": -0.01, "mean_absolute_difference_as_percent_of_the_mean_size": 8.3, "mean_absolute_difference_in_changes_between_members_as_percent_of_their_mean_size": 66.7}, "ωB97M-V against r²SCAN+rVV10": {"on_each_member's_sign": {"agree": 2, "disagree": 0}, "on_each_pair's_order": {"agree": 0, "disagree": 0, "too_close_to_tell": 1}, "mean_difference": 0.075, "mean_absolute_difference_as_percent_of_the_mean_size": 31.2, "mean_absolute_difference_in_changes_between_members_as_percent_of_their_mean_size": 116.7}, "RPBE against r²SCAN+rVV10": {"on_each_member's_sign": {"agree": 2, "disagree": 0}, "on_each_pair's_order": {"agree": 0, "disagree": 1}, "mean_difference": 0.13, "mean_absolute_difference_as_percent_of_the_mean_size": 54.2, "mean_absolute_difference_in_changes_between_members_as_percent_of_their_mean_size": 400.0}}}, {"quantity": "the largest rise on the whole way from the reactants to the products, any desorption included, in eV", "methods_and_checks": ["Plane-wave PAW DFT on slabs in the DFT code, with no zero-point terms. A learned potential proposed the structures, r²SCAN+rVV10 converged them, and any other method is a single point on those. This sort of step missed our check against measurements. Against 4 measured apparent activation energies, of silanes with silica's OH and of water with Al–CH₃, with zero-point terms added, r²SCAN+rVV10 was off by 0.27 eV on average (31% of their mean size), and too low in 2. On the same structures the error was 0.26 eV (30%) in HSE06-D3(BJ), 0.28 eV (33%) in rev-vdW-DF2, 0.48 eV (56%) in RPBE. Of 5 differences over 0.3 eV between those cases, r²SCAN+rVV10 had the right sign in 3, and was off by 0.45 eV (55%) on average. One reference was measured in supercritical CO₂, and one is our slope through two measured rates. No barrier of a metal precursor, or on a nitride, was checked. As a rough test of energies, one molecule's ligand exchanges in r²SCAN+rVV10 released this share of a whole cycle's measured heat, which includes the film's condensation: 72% for Al₂O₃. RPBE has no dispersion term, so can put a state that dispersion binds, as it does a large adsorbed molecule, far too high. The methods' agreement is therefore also counted without it."], "members": [{"member": "0", "note": "Its own record lists a doubt. Its largest rise ends at a product far above its lowest.", "r²SCAN+rVV10": 0.54, "HSE06-D3(BJ)": 0.58, "rev-vdW-DF2": 0.44, "RPBE": 1.35, "ωB97M-V": 0.56}, {"member": "1", "note": "Its own record lists a doubt. Its step draws two distant sites together, and its energies may be far lower at a closer pair. Its largest rise ends at a product far above its lowest.", "r²SCAN+rVV10": 0.71, "HSE06-D3(BJ)": 0.65, "rev-vdW-DF2": 0.56, "RPBE": 0.46, "ωB97M-V": 0.77}], "agreement": {"margin": 0.03, "all methods but RPBE": {"on_each_member's_sign": {"agree": 2, "disagree": 0}, "on_each_pair's_order": {"agree": 1, "disagree": 0}}, "all methods": {"on_each_member's_sign": {"agree": 2, "disagree": 0}, "on_each_pair's_order": {"agree": 0, "disagree": 1}}, "HSE06-D3(BJ) against r²SCAN+rVV10": {"on_each_member's_sign": {"agree": 2, "disagree": 0}, "on_each_pair's_order": {"agree": 1, "disagree": 0}, "mean_difference": -0.01, "mean_absolute_difference_as_percent_of_the_mean_size": 8.0, "mean_absolute_difference_in_changes_between_members_as_percent_of_their_mean_size": 58.8}, "rev-vdW-DF2 against r²SCAN+rVV10": {"on_each_member's_sign": {"agree": 2, "disagree": 0}, "on_each_pair's_order": {"agree": 1, "disagree": 0}, "mean_difference": -0.125, "mean_absolute_difference_as_percent_of_the_mean_size": 20.0, "mean_absolute_difference_in_changes_between_members_as_percent_of_their_mean_size": 29.4}, "ωB97M-V against r²SCAN+rVV10": {"on_each_member's_sign": {"agree": 2, "disagree": 0}, "on_each_pair's_order": {"agree": 1, "disagree": 0}, "mean_difference": 0.04, "mean_absolute_difference_as_percent_of_the_mean_size": 6.4, "mean_absolute_difference_in_changes_between_members_as_percent_of_their_mean_size": 23.5}, "RPBE against r²SCAN+rVV10": {"on_each_member's_sign": {"agree": 2, "disagree": 0}, "on_each_pair's_order": {"agree": 0, "disagree": 1}, "mean_difference": 0.28, "mean_absolute_difference_as_percent_of_the_mean_size": 84.8, "mean_absolute_difference_in_changes_between_members_as_percent_of_their_mean_size": 623.5}}}, {"quantity": "the reaction energy, in eV", "methods_and_checks": ["Plane-wave PAW DFT on slabs in the DFT code, with no zero-point terms. A learned potential proposed the structures, r²SCAN+rVV10 converged them, and any other method is a single point on those. This sort of step missed our check against measurements. Against 4 measured apparent activation energies, of silanes with silica's OH and of water with Al–CH₃, with zero-point terms added, r²SCAN+rVV10 was off by 0.27 eV on average (31% of their mean size), and too low in 2. On the same structures the error was 0.26 eV (30%) in HSE06-D3(BJ), 0.28 eV (33%) in rev-vdW-DF2, 0.48 eV (56%) in RPBE. Of 5 differences over 0.3 eV between those cases, r²SCAN+rVV10 had the right sign in 3, and was off by 0.45 eV (55%) on average. One reference was measured in supercritical CO₂, and one is our slope through two measured rates. No barrier of a metal precursor, or on a nitride, was checked. As a rough test of energies, one molecule's ligand exchanges in r²SCAN+rVV10 released this share of a whole cycle's measured heat, which includes the film's condensation: 72% for Al₂O₃. RPBE has no dispersion term, so can put a state that dispersion binds, as it does a large adsorbed molecule, far too high. The methods' agreement is therefore also counted without it."], "members": [{"member": "0", "note": "Its own record lists a doubt. Its largest rise ends at a product far above its lowest.", "r²SCAN+rVV10": -1.93, "HSE06-D3(BJ)": -2.2, "rev-vdW-DF2": -1.63, "RPBE": -0.11, "ωB97M-V": -2.0}, {"member": "1", "note": "Its own record lists a doubt. Its step draws two distant sites together, and its energies may be far lower at a closer pair. Its largest rise ends at a product far above its lowest.", "r²SCAN+rVV10": -0.08, "HSE06-D3(BJ)": -0.07, "rev-vdW-DF2": -0.18, "RPBE": -1.07, "ωB97M-V": -0.08}], "agreement": {"margin": 0.03, "all methods but RPBE": {"on_each_member's_sign": {"agree": 2, "disagree": 0}, "on_each_pair's_order": {"agree": 1, "disagree": 0}}, "all methods": {"on_each_member's_sign": {"agree": 2, "disagree": 0}, "on_each_pair's_order": {"agree": 0, "disagree": 1}}, "HSE06-D3(BJ) against r²SCAN+rVV10": {"on_each_member's_sign": {"agree": 2, "disagree": 0}, "on_each_pair's_order": {"agree": 1, "disagree": 0}, "mean_difference": -0.13, "mean_absolute_difference_as_percent_of_the_mean_size": 13.9, "mean_absolute_difference_in_changes_between_members_as_percent_of_their_mean_size": 15.1}, "rev-vdW-DF2 against r²SCAN+rVV10": {"on_each_member's_sign": {"agree": 2, "disagree": 0}, "on_each_pair's_order": {"agree": 1, "disagree": 0}, "mean_difference": 0.1, "mean_absolute_difference_as_percent_of_the_mean_size": 19.9, "mean_absolute_difference_in_changes_between_members_as_percent_of_their_mean_size": 21.6}, "ωB97M-V against r²SCAN+rVV10": {"on_each_member's_sign": {"agree": 2, "disagree": 0}, "on_each_pair's_order": {"agree": 1, "disagree": 0}, "mean_difference": -0.035, "mean_absolute_difference_as_percent_of_the_mean_size": 3.5, "mean_absolute_difference_in_changes_between_members_as_percent_of_their_mean_size": 3.8}, "RPBE against r²SCAN+rVV10": {"on_each_member's_sign": {"agree": 2, "disagree": 0}, "on_each_pair's_order": {"agree": 0, "disagree": 1}, "mean_difference": 0.415, "mean_absolute_difference_as_percent_of_the_mean_size": 139.8, "mean_absolute_difference_in_changes_between_members_as_percent_of_their_mean_size": 151.9}}}]}